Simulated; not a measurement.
{"formula": "V3OF11", "space_group": "P1", "property": "Bader charges", "method": {"name": "r²SCAN+U+rVV10 (U = 1 eV on V), with Bader's analysis of the density", "program": "our DFT code", "known_error": "In our tests on over 100 crystals, our DFT code's and VASP's mean charges of an element differed by 0.01 e in the median, and by about 0.3 e at most, in perchlorates, where our DFT code's match a calculation with all the electrons."}, "notes": ["Sites are numbered by element in the order of the structure's list, and are given only where an element's atoms differ by 0.05 e or more.", "A Bader charge is not an oxidation state: in a salt it's usually smaller, and in an alloy it also counts how the atoms share the space.", "Our own script averages the atoms' charges, and gives any maximum of the density on a bond between two like atoms of a non-metal or metalloid to those atoms.", "The remaining notes are on the crystal's structure and ground state.", "In our tests on five chlorides and bromides, the gap in r²SCAN with a U was up to 1.5 eV too narrow. We have tested no fluoride, whose gap may be several eV too narrow.", "r²SCAN+U+rVV10 can choose the wrong magnetic order, or give one to a crystal that really has none.", "A U can give moments to a compound with one d electron that really has none, as it does the metal SrVO₃, and VO₂, whose ions really pair."], "caution": "The crystal's structure or ground state is in some doubt; see the notes after the results.", "structure": {"cell": {"a": 4.957, "b": 5.352, "c": 13.858, "alpha": 81.53, "beta": 89.96, "gamma": 89.55}, "sites": [["V", "1a", 0, 0, 0], ["V", "1a", 0.0012, 0.667, 0.667], ["V", "1a", 0.0185, 0.357, 0.3355], ["V", "1a", 0.486, 0.4697, 0.0065], ["V", "1a", 0.487, 0.1368, 0.6736], ["V", "1a", 0.5189, 0.8568, 0.3357], ["O", "1a", 0.3205, 0.2138, 0.0357], ["O", "1a", 0.3217, 0.8808, 0.7027], ["F", "1a", 0.1474, 0.0488, 0.8858], ["F", "1a", 0.1462, 0.377, 0.2184], ["F", "1a", 0.1486, 0.715, 0.5528], ["F", "1a", 0.2094, 0.0411, 0.3705], ["F", "1a", 0.2046, 0.3593, 0.7031], ["F", "1a", 0.2036, 0.6925, 0.0359], ["F", "1a", 0.3297, 0.545, 0.369], ["F", "1a", 0.4041, 0.8832, 0.2168], ["F", "1a", 0.4027, 0.5551, 0.8847], ["F", "1a", 0.4031, 0.2224, 0.5518], ["F", "1a", 0.6454, 0.1757, 0.7821], ["F", "1a", 0.6471, 0.837, 0.4525], ["F", "1a", 0.6449, 0.5081, 0.115], ["F", "1a", 0.7103, 0.1731, 0.3017], ["F", "1a", 0.7067, 0.4976, 0.634], ["F", "1a", 0.7057, 0.8307, 0.9667], ["F", "1a", 0.8064, 0.3222, 0.9663], ["F", "1a", 0.8077, 0.9894, 0.6336], ["F", "1a", 0.8296, 0.671, 0.3002], ["F", "1a", 0.9045, 0.3382, 0.4541], ["F", "1a", 0.9069, 1.0038, 0.12], ["F", "1a", 0.9094, 0.67, 0.7872]], "relaxed_in": "r²SCAN+U+rVV10 (U = 1 eV on V)", "starting_structure": "a calculated one from the Materials Project"}, "values": {"mean_charges_e": {"V": 2.46, "O": -0.78, "F": -0.6}, "charges_of_unlike_sites_e": {"V1": 2.42, "V2": 2.42, "V3": 2.44, "V4": 2.51, "V5": 2.51, "V6": 2.44, "F1": -0.54, "F2": -0.55, "F3": -0.54, "F4": -0.68, "F5": -0.67, "F6": -0.67, "F7": -0.68, "F8": -0.54, "F9": -0.53, "F10": -0.53, "F11": -0.54, "F12": -0.54, "F13": -0.54, "F14": -0.68, "F15": -0.66, "F16": -0.66, "F17": -0.66, "F18": -0.66, "F19": -0.68, "F20": -0.54, "F21": -0.54, "F22": -0.54}, "mean_basin_volumes_Å3": {"V": 6.5, "O": 13.4, "F": 13.5}}, "ground_state": {"method": "r²SCAN+U+rVV10", "program": "our DFT code", "energy_above_hull_meV_per_atom": 13, "magnetic_order": "ferrimagnetic", "kind_of_order_is_decided_in_this_method": false}, "notes_on_the_results": {"notes": ["The remaining notes are on the crystal's structure and ground state.", "Another structure of this formula, one from the Materials Project in space group Pc, lies 6 meV per atom below the crystal.", "The magnetic order is undecided, since the lowest states are too close to rank with confidence."]}, "run_times": {"this_property": ["Our DFT code, r²SCAN+U+rVV10 single point with Bader charges (30 atoms, 112 k-points, spin-polarised): 4.2 min on 16 vCPUs (Intel Xeon)."]}}